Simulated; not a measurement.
{"formula": "FeSc2SnO6", "space_group": "P1", "property": "band gap and magnetic moments under pressure", "method": {"name": "r²SCAN+U (U = 2.5 eV on Fe), from cells of slightly less and more volume with the shape and atoms relaxed, at 0 K", "program": "dft", "known_error": "In our tests of r²SCAN on nine mostly stiff crystals without moments, the gap's dE/d ln V was on average 1.0 eV from the measured one and its dE/dP 7 meV per GPa, though a soft crystal's error per GPa can be many times that, and those tests say nothing of a magnet's slopes."}, "notes": ["The slopes leave out spin–orbit coupling, which can change them.", "The remaining notes are on the crystal's structure and ground state.", "In our tests on oxides, the gap in r²SCAN with a U missed measured ones by 0.5 eV on average, and was about as often too wide as too narrow.", "r²SCAN+U can choose the wrong magnetic order, or give one to a crystal that really has none."], "caution": "The crystal's structure or ground state is in some doubt; see the notes after the results.", "values": {"gap_slope_with_pressure_meV_per_GPa": 6.1, "gap_slope_with_log_volume_eV": -1.08, "least_direct_gap_slope_with_log_volume_eV": -1.08, "log_moment_slope_with_log_volume": 0.01, "hydrostatic_bulk_modulus_GPa": 176}, "structure": {"cell": {"a": 5.304, "b": 5.328, "c": 5.647, "alpha": 117.23, "beta": 90.97, "gamma": 119.58}, "sites": [["Fe", "1a", 0, 0, 0], ["Sc", "1a", 0.2157, 0.4295, 0.6376], ["Sc", "1a", 0.7182, 0.4359, 0.1409], ["Sn", "1a", 0.5092, 0.0151, 0.5178], ["O", "1a", 0.1214, 0.5377, 0.3304], ["O", "1a", 0.322, 0.2213, 0.817], ["O", "1a", 0.4091, 0.2099, 0.3197], ["O", "1a", 0.6083, 0.9163, 0.8233], ["O", "1a", 0.8006, 0.9155, 0.331], ["O", "1a", 0.9067, 0.5001, 0.8161]], "relaxed_in": "r²SCAN+U (U = 2.5 eV on Fe)", "starting_structure": "a calculated one from the Alexandria database"}, "ground_state": {"method": "r²SCAN+U", "program": "dft", "energy_above_hull_meV_per_atom": 44, "band_gap_eV": 2.19, "band_gap_with_spin_orbit_eV": 2.19, "magnetic_order": "antiferromagnetic"}, "notes_on_the_results": {"notes": ["With 2% less and more volume (steps of 0.02 in ln V), and the shape and atoms relaxed, in the same magnetic order, the pressure changes by +3.67 and −3.38 GPa, which is a bulk modulus of 176 GPa. Each 1% of volume changes a by 0.24%, b by 0.28% and c by 0.41%, and the angles too.", "The r²SCAN+U gap changes by +23 meV when squeezed and by −20 meV when stretched, so dE/d ln V is −1.08 eV and dE/dP is 6.1 meV per GPa.", "The gap stays direct, so the least direct gap has nearly the same slope.", "The integral of the spin density's size, which is 0.40 μB per atom, changes by −0.02% when squeezed and by +0.02% when stretched, so d ln m/d ln V is 0.01.", "The remaining notes are on the crystal's structure and ground state.", "The lowest calculated mixture of competing phases rests on the fitted energy of Fe, with which that metal's compounds are usually off by 0.1 eV for each of its atoms, and seldom by over 0.3. Alloys and other metal-rich compounds of Fe are left out in r²SCAN+U, and one of them might lower the mixture."]}, "run_times": {"this_property": ["r²SCAN+U relaxation in a fixed cell, 9 runs (20 atoms, 168 k-points, spin-polarised): from 1.8 min (2 steps) to 4.7 min (5 steps) on 16 vCPUs (AMD EPYC), summing to 31 min.", "r²SCAN+U single point with band energies, 3 runs (20 atoms, 168 k-points, bands at 52 k-points, spin-polarised): 47 to 66 s each on 16 vCPUs (AMD EPYC), summing to 2.7 min.", "Together these used 9.1 vCPU-hours."]}}